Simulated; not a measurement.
{"formula": "AcPtI", "space_group": "P-3m1", "property": "band gap under pressure", "method": {"name": "r²SCAN+rVV10, from cells of slightly less and more volume with the shape and atoms relaxed, at 0 K", "program": "dft", "known_error": "In our tests of r²SCAN on nine mostly stiff crystals without moments, the gap's dE/d ln V was on average 1.0 eV from the measured one and its dE/dP 7 meV per GPa, though a soft crystal's error per GPa can be many times that."}, "notes": ["Its molecules, chains or layers are only weakly bound to one another, so the modulus, and any slope per GPa, is rough.", "The slopes leave out spin–orbit coupling, which can change them."], "caution": "Some of these results are doubtful; see the notes after them.", "values": {"gap_slope_with_pressure_meV_per_GPa": 25.5, "gap_slope_with_log_volume_eV": -0.68, "least_direct_gap_slope_with_log_volume_eV": 0.03, "hydrostatic_bulk_modulus_GPa": 26.6}, "structure": {"cell": {"a": 4.527, "c": 11.768}, "sites": [["Pt", "2d", "1/3", "2/3", 0.0304], ["Ac", "2c", 0, 0, 0.1689], ["I", "2d", "1/3", "2/3", 0.6417]], "relaxed_in": "r²SCAN+rVV10", "starting_structure": "a calculated one from the Alexandria database"}, "ground_state": {"method": "r²SCAN+rVV10", "program": "dft", "energy_above_hull_meV_per_atom": 11, "band_gap_eV": 0.95, "band_gap_with_spin_orbit_eV": 0.9, "magnetic_order": "none"}, "notes_on_the_results": {"notes": ["With 2% less and more volume (steps of 0.02 in ln V), and the shape and atoms relaxed, the pressure changes by +0.61 and −0.45 GPa, which is a bulk modulus of 26.6 GPa. Each 1% of volume changes a by 0.16% and c by 0.68%.", "The r²SCAN+rVV10 gap changes by +13 meV when squeezed and by −14 meV when stretched, so dE/d ln V is −0.68 eV and dE/dP is 25.5 meV per GPa.", "The least direct gap changes by −1 meV when squeezed and by 0 meV when stretched, so its dE/d ln V is 0.03 eV and its dE/dP is −1.1 meV per GPa.", "A slope of under 1 eV in the volume is within the method's error, so even its sign is unsure.", "The remaining notes are on the crystal's structure and ground state.", "The crystal's relaxation began in space group C2/m with 6 atoms in the primitive cell, and ended within 0.03 Å of the higher symmetry of space group P-3m1.", "In our tests on compounds of Rh, Ir, Pd, Pt or Au with oxygen or a halogen, so narrow a gap in r²SCAN+rVV10 was typically 45 to 65% narrower than HSE06's, which may itself be too wide."]}, "run_times": {"this_property": ["r²SCAN+rVV10 relaxation in a fixed cell, 9 runs (6 atoms, 192 k-points): from 22 s (1 step) to 84 s (6 steps) on 16 vCPUs (Intel Xeon), summing to 8.3 min.", "r²SCAN+rVV10 single point with band energies, 3 runs (6 atoms, 42 k-points): from 37 s (bands at 46 k-points) to 39 s (bands at 51 k-points) on 4 vCPUs (Intel Xeon), summing to 1.9 min.", "Together these used 2.4 vCPU-hours."]}}